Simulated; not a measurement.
{"formula": "AgGa6Al5", "space_group": "C2/m", "property": "electric field gradients and quadrupole couplings", "method": {"name": "r²SCAN", "program": "dft", "known_error": "In our tests on 74 crystals, 83 quadrupole couplings of various elements lay typically 10% from the measured ones, and within 25% four times in five, though small ones can be far off."}, "notes": ["The gradients are for atoms at rest. Vzz is the tensor's principal value of largest size. A coupling is the size of eQVzz/h, for the isotope's tabulated quadrupole moment Q (Stone, IAEA, INDC(NDS)-0833, 2021). A site's number counts its element's sites in the structure's order."], "caution": "Some of these results are doubtful; see the notes after them.", "values": {"sites": {"Ag": {"Vzz_1e21_V_per_m2": -2.44, "asymmetry": 0.27}, "Ga1": {"Vzz_1e21_V_per_m2": -7.98, "asymmetry": 0.02, "isotope": "69Ga", "quadrupole_coupling_size_MHz": 33.0, "highest_NQR_line_MHz": 16.5}, "Ga2": {"Vzz_1e21_V_per_m2": -7.86, "asymmetry": 0.14, "isotope": "69Ga", "quadrupole_coupling_size_MHz": 32.5, "highest_NQR_line_MHz": 16.3}, "Al1": {"Vzz_1e21_V_per_m2": -2.05, "asymmetry": 0.17, "Vzz_axis": "at 41° to its shortest bond (to Ga)", "isotope": "27Al", "quadrupole_coupling_size_MHz": 7.25, "highest_NQR_line_MHz": 2.16}, "Al2": {"Vzz_1e21_V_per_m2": -1.96, "asymmetry": 0.09, "Vzz_axis": "at 41° to its shortest bond (to Ga)", "isotope": "27Al", "quadrupole_coupling_size_MHz": 6.93, "highest_NQR_line_MHz": 2.08}, "Al3": {"Vzz_1e21_V_per_m2": -1.79, "asymmetry": 0.34, "Vzz_axis": "at 41° to its shortest bond (to Ga)", "isotope": "27Al", "quadrupole_coupling_size_MHz": 6.33, "highest_NQR_line_MHz": 1.86}}}, "structure": {"cell": {"a": 8.186, "b": 9.42, "c": 5.54, "beta": 102.98}, "sites": [["Ag", "2a", 0, 0, 0], ["Ga", "4i", 0.255, 0, 0.7488], ["Ga", "8j", 0.2474, 0.3321, 0.7469], ["Al", "2d", 0, 0.5, 0.5], ["Al", "4g", 0, 0.3299, 0], ["Al", "4h", 0, 0.1617, 0.5]], "relaxed_in": "r²SCAN", "starting_structure": "a calculated one from the Alexandria database"}, "ground_state": {"method": "r²SCAN", "program": "dft", "energy_above_hull_meV_per_atom": 117, "magnetic_order": "none"}, "notes_on_the_results": {"notes": ["By Löwdin's projections, Al1's p orbital along the axis of Vzz holds 0.68 electrons, and the two across it 0.59 each on average; Al2's p orbital along the axis of Vzz holds 0.69 electrons, and the two across it 0.61 each on average; Al3's p orbital along the axis of Vzz holds 0.68 electrons, and the two across it 0.62 each on average. These counts move charge from anions to cations, so they compare only between sites with like neighbours, and to about 0.03 electron. In our tests an imbalance of under 0.2 electron followed the gradient poorly.", "At Ag, Ga1 and Ga2, a coarser mesh of k-points may change the gradient by up to a quarter, or by 0.04 × 10²¹ V/m² where it is small.", "The remaining notes are on the crystal's structure and ground state.", "Started from a learned potential's guess instead, DFT relaxes the crystal into another form, with space group C2/m and 16.71 Å³ per atom, which is 12 meV per atom lower, and which the energy above the hull doesn't count."]}, "run_times": {"this_property": ["r²SCAN single point with electric field gradients, 2 runs (12 atoms): 9 s (432 k-points) and 22 s (1,100 k-points) on 16 vCPUs (AMD EPYC).", "r²SCAN single point (12 atoms, 432 k-points): 15 s on 16 vCPUs (AMD EPYC).", "Together these used 12 vCPU-minutes."]}}